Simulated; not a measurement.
{"formula": "Ti2FePdBi2", "space_group": "I-42d", "property": "magnetic ground state among collinear orders", "method": {"name": "r²SCAN", "program": "dft", "known_error": "On insulators without a U in our tests, it told rightly whether a magnet has a net moment or is an antiferromagnet in 124 of 135, missed measured ordered moments by 0.4 μB on average, and gave an order to 9 of 22 that really have none. Its competing phases and elements may have used any of our builds. Put on one zero, their energies agreed within 0.13 meV per atom in nine of ten, but about one magnetic run in fifty ended in another state."}, "notes": ["The moments are spins alone, and a site's is that within a sphere whose radius is about 0.4 of its atom's shortest bond.", "The values with spin–orbit coupling rest on a further run, with no atom moved and the spins started along c. All the others leave it out.", "r²SCAN puts the magnetic metals Cr, Fe and Co too low in energy beside many of their compounds, so one that has been made can seem unstable, most of all where that element is among its competing phases.", "Without spin–orbit coupling, the gap in r²SCAN of a compound of Pb, Bi or Po can be far wider than the real one, as it is in PbTe and Bi₂Te₃."], "caution": "Some of these results are doubtful; see the notes after them.", "values": {"magnetic_order": "ferrimagnetic", "kind_of_order_is_decided_in_this_method": true, "net_moment_μB_per_formula_unit": 0.0, "site_moments_μB": {"Ti": -0.79, "Fe": 1.95, "Pd": 0.04}, "with_spin_orbit": {"sizes_of_spin_moments_μB": {"Ti": 0.81, "Fe": 1.98}}, "without_it_on_the_same_k_points": {"sizes_of_spin_moments_μB": {"Ti": 0.79, "Fe": 1.95}}, "list_of_orders": [{"order": "the ground state's order (spins opposed in all of the Fe–Ti pairs at 2.64 Å and none of the Fe–Fe pairs at 4.38 Å)", "energy_meV_per_magnetic_atom": 0}, {"order": "spins opposed in all of the Fe–Ti pairs at 2.64 Å and half of the Fe–Fe pairs at 4.38 Å (0.8 μB on only half of the Ti)", "energy_meV_per_magnetic_atom": 41}, {"order": "spins opposed in all of the Fe–Fe pairs at 4.38 Å (no moment on Ti and 1.3 μB on Fe)", "energy_meV_per_magnetic_atom": 128}]}, "structure": {"cell": {"a": 6.231, "c": 12.333}, "sites": [["Ti", "8d", 0.2357, 0.25, 0.125], ["Fe", "4a", 0, 0, 0], ["Pd", "4b", 0, 0, 0.5], ["Bi", "8d", 0.7611, 0.25, 0.125]], "relaxed_in": "r²SCAN", "starting_structure": "a calculated one from the Open Quantum Materials Database"}, "ground_state": {"method": "r²SCAN", "program": "dft", "energy_above_hull_meV_per_atom": 46}, "notes_on_the_results": {"notes": ["By their coarse meshes of k-points, the list's energies can be several meV off.", "This is the lowest state found from 18 collinear starts. The list's distances and energies, per Fe, are from rougher runs with fewer k-points, on the structure relaxed from parallel spins. Some spins of a parallel start turned over by themselves, so there is no relaxed parallel state to compare with. The list leaves out the state without moments, which lies at +156."]}}